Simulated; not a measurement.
{"formula": "CsTbP4O12", "space_group": "P2_1", "property": "band gap", "method": {"name": "HSE06, without phonons or spin–orbit coupling", "program": "our DFT code"}, "notes": ["Real 4f levels can lie within the gap, and absorb light below it.", "Coordinates of k are in the reciprocal axes of the conventional cell.", "The remaining notes are on the crystal's structure and ground state.", "Tb is calculated as trivalent, with its 4f electrons held in the core, so their moment and levels are left out. Its PAW file is pslibrary's, regenerated with an added f projector that was set by agreement with VASP."], "values": {"band_gap_eV": 7.22, "gap_type": "indirect", "valence_top_at": "zone-boundary point k = (0.5, 0, 0)", "conduction_bottom_at": "Γ", "least_direct_gap_eV": 7.28, "least_direct_gap_at": "Γ"}, "structure": {"cell": {"a": 7.035, "b": 9.087, "c": 8.718, "beta": 100.08}, "sites": [["Cs", "2a", 0.1712, -0.0048, 0.1777], ["Tb", "2a", 0.3006, 0.1597, 0.6971], ["P", "2a", 0.1423, 0.5268, 0.5396], ["P", "2a", 0.1876, 0.5861, 0.2232], ["P", "2a", 0.4177, 0.3875, 0.0667], ["P", "2a", 0.4429, 0.7689, 0.6225], ["O", "2a", 0.0176, 0.1344, 0.8186], ["O", "2a", 0.0461, 0.1041, 0.4966], ["O", "2a", 0.156, 0.3893, 0.6322], ["O", "2a", 0.2187, 0.4916, 0.381], ["O", "2a", 0.2188, 0.4625, 0.0987], ["O", "2a", 0.2931, 0.6393, 0.6346], ["O", "2a", 0.3465, 0.6959, 0.2364], ["O", "2a", 0.3473, 0.9143, 0.5919], ["O", "2a", 0.3691, 0.3142, 0.9143], ["O", "2a", 0.4173, 0.2158, 0.4742], ["O", "2a", 0.4205, 0.9955, 0.905], ["O", "2a", 0.4484, 0.2623, 0.1981]], "relaxed_in": "r²SCAN", "starting_structure": "a measured one from the Crystallography Open Database"}, "ground_state": {"method": "r²SCAN", "program": "our DFT code", "energy_above_hull_meV_per_atom": 0, "band_gap_eV": 6.11, "magnetic_order_without_4f_moments": "none"}, "notes_on_the_results": {"notes": ["The remaining notes are on the crystal's structure and ground state.", "Tb's filled 4f level can really lie above the anions' bands, and narrow the gap greatly. Tb₂O₃'s measured optical gap is 3.8 eV (quoted by Gillen et al., arXiv:1208.0503), while in our test HSE06 gave 5.1 with Tb's 4f shell frozen."], "on_the_method": {"known_error": "In our tests on 19 crystals other than halides to which it gave over 6 eV, HSE06 missed the measured gap, mostly an edge of absorption, by 0.65 eV on average, and was usually too narrow."}}, "run_times": {"this_property": ["Our DFT code, HSE06 single point with band energies (36 atoms, 12 k-points, bands at 7 k-points): 6.8 min on 16 vCPUs (AMD EPYC)."]}}